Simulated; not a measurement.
{"material": "amorphous SiO₂/largely crystalline HfO₂ with an oxide layer of 75% P and 25% Zr", "family": "dipole layers between amorphous silica and largely crystalline hafnia", "design": {"dopant": "Zr", "codopant": "P", "share": 75}, "added_cations_1e14_per_cm2": {"P": 5.44, "Zr": 1.81}, "method": "Learned potentials made this structure. NEP89 quenched the two films, and PET-MAD relaxed them, and then, with every mass set to 25 u, melted the middle of the stack at 5000 K, held it at 3200 K for 4.5 ps, cooled it to 1400 K in 9 ps and then to 100 K, and relaxed it. r²SCAN at 500 eV (PAW, Γ point, dipole correction) then relaxed it for up to 12 steps, towards 0.12 eV/Å. Atoms tagged 0 stayed where the potentials put them, and those tagged 2 moved as one body. The undoped stacks' and crystalline oxides' values were calculated beforehand in the DFT code, with the same PAW files. A threshold shift is the vacuum step of a blank, which is the same stack with a layer of HfO₂, less this stack's. In trials with P alone, no chain of bonds joined the silica to the hafnia in 3 of 16 cells. The shift of such a cell is that of two separate faces with the oxide between them, and not of a bonded gate stack.", "check_against_measurements": "This method missed its check: for six elements, differences between mean shifts were 0.32 V off, where 0.25 was allowed and predicting no change gives 0.44. That supports a large change's direction, and not its size. The other quantities are unchecked. No measured shift was compared for P. No measured shift was compared for Zr.", "limits": "There is no silicon channel, gate metal or fixed charge, and the layer was put at the interface by hand. The potentials have no explicit long-range electrostatics. PET-MAD's energies favour large dipoles more than r²SCAN's do, so it probably exaggerates differences between layers. The slab's free faces can set its gap. The melt's height is fixed by an assumed volume for each oxide, which the added thickness mostly repeats.", "note": "This is one small glass. Its step scatters from glass to glass by 0.6 to 1.2 V, depending on the layer, so only the mean of many is a prediction. A state's shares are as the DFT code divides it among the atoms, and another division would give other shares.", "zero_of_the_shifts": "The blank only adds HfO₂ to HfO₂, which should shift nothing, yet its vacuum step lies 0.26 ± 0.05 V from that of the stack with no layer, for an unknown cause. So the zero of these shifts is unsure by about that much, and those from the blank were mostly more negative than the measured ones.", "threshold_shift_of_all_cells_V": {"mean": -0.471, "standard_error": 0.108, "cells": 128, "mean_from_the_stack_with_no_layer": -0.206}, "r2SCAN": {"vacuum_step_hafnia_less_silica_eV": -3.203, "slab_gap_eV": 3.375, "highest_filled_state_shares": {"O": 0.95, "Si": 0.03, "Hf": 0.0, "P": 0.0, "Zr": 0.01}, "lowest_empty_state_shares": {"O": 0.39, "Si": 0.0, "Hf": 0.61, "P": 0.0, "Zr": 0.0}, "threshold_shift_V": 1.542, "largest_force_left_eV_per_angstrom": 0.114, "dopants": {"P": {"effective_coordination_number": 3.87, "oxygen_bond_angstrom": 1.536, "share_of_its_oxygens_on_Si": 0.0, "share_of_its_oxygens_on_Hf": 0.59}, "Zr": {"effective_coordination_number": 4.87, "oxygen_bond_angstrom": 2.058, "share_of_its_oxygens_on_Si": 0.17, "share_of_its_oxygens_on_Hf": 0.25}}, "Si_O_Si_bridges": 47, "oxygens_on_one_Si": 2, "O_O_bonds": 0}, "structure_from_the_learned_potentials": {"cell_angstrom": [10.5, 10.5, 30.0], "elements": "O O O O O O Si O O O O Si O Si O O O O O O Si Si O O O Si O O Si Si O O Si O O O Si Si O O O Si O Si O Si O O O O O Si Si Si O O Si Si O Si O Si O Si O O O Si O O O Si O Hf Hf O O Hf O Hf Hf O O Hf O O Hf O O O O O Hf Hf Hf O O O O O O Hf O Hf O O O Hf O Hf O Hf Hf Hf O O Hf O O O O O O Hf O O O O O O O O Hf O O O Hf Hf O O Hf Hf O O O O P O O O P O O O O O O Zr O P P Zr O O O O O O P P O", "tags": "011100101001001010101011100101000010110010110100011001110010010011011101122211221122222221111111222122221222111221111121211112221121122121222111111111111111111111111111111", "positions_angstrom": [[5.513, 0.102, 5.48], [9.685, 0.783, 9.842], [10.432, 6.478, 11.954], [6.074, 7.076, 10.427], [1.048, 9.253, 6.243], [4.401, 6.578, 8.368], [4.308, 3.549, 9.619], [0.268, 1.223, 5.438], [5.864, 1.175, 12.42], [9.171, 1.807, 7.425], [7.974, 6.078, 5.31], [4.449, 1.877, 12.098], [6.774, 4.021, 6.289], [9.333, 6.546, 8.052], [8.261, 0.142, 11.924], [2.059, 8.61, 8.557], [10.107, 8.945, 10.846], [5.366, 3.629, 8.37], [9.334, 6.703, 9.633], [2.837, 3.448, 8.93], [5.091, 7.708, 9.316], [8.251, 4.642, 6.089], [4.249, 4.743, 10.772], [8.167, 7.685, 11.808], [4.18, 3.248, 12.899], [6.03, 10.327, 8.494], [4.247, 4.987, 6.326], [6.472, 0.173, 9.996], [10.263, 1.562, 8.577], [2.484, 8.725, 10.093], [8.074, 7.434, 7.497], [4.642, 2.486, 6.071], [9.298, 1.867, 5.805], [9.106, 3.44, 5.367], [0.363, 0.567, 12.232], [2.879, 0.58, 5.979], [6.674, 0.037, 11.61], [1.343, 6.007, 11.336], [4.71, 0.629, 7.953], [7.489, 8.835, 5.384], [3.162, 0.939, 12.462], [4.408, 0.924, 6.363], [2.046, 7.416, 10.946], [1.813, 0.925, 11.573], [7.22, 0.104, 7.44], [3.7, 4.693, 12.346], [5.75, 8.758, 8.257], [9.016, 5.047, 7.478], [2.831, 7.26, 6.423], [1.647, 2.432, 10.969], [2.041, 10.204, 10.536], [1.318, 0.357, 6.359], [1.547, 7.996, 7.149], [1.46, 3.522, 9.763], [2.095, 4.983, 12.317], [1.15, 5.083, 10.024], [7.268, 7.373, 6.064], [4.265, 6.544, 6.746], [6.076, 9.133, 12.125], [5.257, 3.793, 6.758], [1.049, 0.831, 7.896], [6.581, 7.607, 11.893], [5.643, 7.14, 6.104], [7.098, 10.354, 5.828], [4.545, 2.206, 10.498], [4.087, 8.653, 10.157], [0.276, 7.023, 7.432], [9.71, 10.47, 11.241], [6.323, 6.712, 13.158], [0.175, 3.06, 8.954], [8.124, 0.929, 5.167], [9.514, 7.451, 11.049], [2.231, 1.995, 20.943], [0.452, 1.873, 24.403], [0.452, 7.128, 24.401], [5.705, 3.026, 24.824], [9.427, 4.746, 17.222], [5.744, 3.522, 19.506], [9.206, 8.277, 24.826], [9.203, 9.713, 23.297], [0.435, 0.604, 20.618], [6.984, 1.967, 18.86], [2.197, 8.275, 24.827], [7.452, 7.129, 24.406], [7.452, 0.624, 22.816], [3.951, 0.623, 22.814], [2.202, 4.462, 23.304], [5.703, 8.277, 24.833], [9.203, 5.835, 24.774], [8.69, 8.202, 17.365], [5.676, 2.079, 20.998], [1.97, 7.257, 20.97], [5.738, 8.865, 19.14], [2.341, 8.584, 19.458], [7.449, 0.866, 20.579], [9.348, 7.244, 20.993], [7.456, 3.35, 23.01], [3.952, 5.875, 22.819], [0.455, 5.866, 22.821], [7.531, 9.94, 19.137], [0.454, 3.34, 23.012], [3.952, 7.126, 24.405], [5.699, 0.586, 24.771], [2.201, 9.71, 23.296], [4.082, 5.763, 13.443], [0.452, 8.59, 23.003], [2.205, 5.833, 24.776], [5.704, 4.466, 23.3], [3.751, 10.087, 19.06], [3.971, 0.843, 20.718], [0.593, 4.5, 19.012], [5.702, 9.714, 23.302], [9.206, 4.464, 23.303], [7.689, 5.844, 20.77], [7.147, 7.541, 19.906], [7.016, 9.21, 15.73], [2.323, 3.298, 19.432], [5.693, 10.004, 21.006], [2.2, 3.022, 24.832], [9.312, 1.812, 19.947], [3.953, 3.348, 23.015], [9.331, 4.692, 21.252], [2.089, 4.666, 21.141], [3.718, 5.997, 20.723], [10.233, 6.676, 18.771], [9.201, 0.583, 24.77], [3.953, 8.597, 23.017], [0.452, 0.616, 22.818], [2.361, 8.195, 17.301], [9.158, 10.024, 21.137], [7.451, 5.876, 22.822], [1.994, 3.064, 17.292], [9.019, 8.552, 19.461], [9.203, 3.025, 24.829], [5.7, 5.835, 24.774], [5.042, 2.334, 16.328], [7.453, 1.88, 24.399], [0.398, 5.931, 20.76], [7.451, 8.597, 23.015], [2.201, 0.581, 24.768], [3.951, 1.876, 24.4], [8.636, 2.934, 18.194], [2.254, 9.957, 21.126], [1.136, 5.917, 16.824], [5.735, 5.034, 21.087], [5.973, 4.278, 15.092], [6.106, 3.456, 16.349], [4.328, 7.724, 19.969], [4.791, 0.162, 15.133], [6.261, 7.606, 17.556], [7.436, 7.833, 16.596], [3.605, 6.088, 16.384], [3.94, 4.464, 19.454], [7.453, 6.716, 15.609], [2.538, 6.379, 18.77], [7.524, 2.871, 16.48], [4.808, 8.171, 15.228], [5.385, 6.216, 14.796], [5.192, 9.77, 17.25], [5.442, 9.439, 15.705], [1.121, 1.787, 17.301], [3.941, 0.92, 17.11], [10.151, 1.963, 17.0], [7.658, 4.39, 19.35], [4.046, 2.066, 18.915], [1.94, 0.728, 16.54], [1.229, 1.43, 18.83], [0.425, 9.403, 19.358], [0.056, 5.466, 17.867], [2.554, 6.673, 17.243], [5.762, 4.29, 17.579]]}, "structure_after_r2SCAN": {"cell_angstrom": [10.5, 10.5, 30.0], "elements": "O O O O O O Si O O O O Si O Si O O O O O O Si Si O O O Si O O Si Si O O Si O O O Si Si O O O Si O Si O Si O O O O O Si Si Si O O Si Si O Si O Si O Si O O O Si O O O Si O Hf Hf O O Hf O Hf Hf O O Hf O O Hf O O O O O Hf Hf Hf O O O O O O Hf O Hf O O O Hf O Hf O Hf Hf Hf O O Hf O O O O O O Hf O O O O O O O O Hf O O O Hf Hf O O Hf Hf O O O O P O O O P O O O O O O Zr O P P Zr O O O O O O P P O", "tags": "011100101001001010101011100101000010110010110100011001110010010011011101122211221122222221111111222122221222111221111121211112221121122121222111111111111111111111111111111", "positions_angstrom": [[5.513, 0.102, 5.48], [9.692, 0.767, 9.838], [10.474, 6.486, 11.984], [6.083, 7.064, 10.423], [1.048, 9.253, 6.243], [4.401, 6.578, 8.368], [4.313, 3.544, 9.626], [0.268, 1.223, 5.438], [5.881, 1.156, 12.418], [9.171, 1.807, 7.425], [7.974, 6.078, 5.31], [4.46, 1.845, 12.089], [6.774, 4.021, 6.289], [9.333, 6.546, 8.052], [8.282, 0.123, 11.925], [2.059, 8.61, 8.557], [10.139, 8.936, 10.849], [5.366, 3.629, 8.37], [9.37, 6.683, 9.639], [2.837, 3.448, 8.93], [5.099, 7.706, 9.308], [8.251, 4.642, 6.089], [4.284, 4.717, 10.823], [8.206, 7.668, 11.79], [4.202, 3.196, 12.928], [6.03, 10.327, 8.494], [4.247, 4.987, 6.326], [6.479, 0.16, 9.999], [10.263, 1.562, 8.577], [2.503, 8.731, 10.083], [8.074, 7.434, 7.497], [4.642, 2.486, 6.071], [9.298, 1.867, 5.805], [9.106, 3.44, 5.367], [0.382, 0.561, 12.23], [2.879, 0.58, 5.979], [6.697, 0.024, 11.602], [1.398, 6.023, 11.384], [4.71, 0.629, 7.953], [7.489, 8.835, 5.384], [3.182, 0.903, 12.478], [4.408, 0.924, 6.363], [2.069, 7.429, 10.947], [1.836, 0.914, 11.576], [7.22, 0.104, 7.44], [3.776, 4.674, 12.417], [5.75, 8.758, 8.257], [9.016, 5.047, 7.478], [2.831, 7.26, 6.423], [1.688, 2.435, 11.008], [2.065, 10.212, 10.525], [1.318, 0.357, 6.359], [1.547, 7.996, 7.149], [1.474, 3.505, 9.789], [2.2, 5.088, 12.412], [1.189, 5.052, 10.116], [7.268, 7.373, 6.064], [4.265, 6.544, 6.746], [6.111, 9.115, 12.131], [5.257, 3.793, 6.758], [1.049, 0.831, 7.896], [6.628, 7.603, 11.864], [5.643, 7.14, 6.104], [7.098, 10.354, 5.828], [4.541, 2.191, 10.499], [4.104, 8.65, 10.16], [0.276, 7.023, 7.432], [9.732, 10.461, 11.235], [6.409, 6.703, 13.151], [0.18, 3.051, 8.993], [8.124, 0.929, 5.167], [9.563, 7.436, 11.046], [2.618, 2.052, 21.16], [0.836, 1.933, 24.603], [0.837, 7.188, 24.601], [6.089, 3.086, 25.024], [9.788, 4.805, 17.416], [6.12, 3.575, 19.715], [9.59, 8.337, 25.026], [9.587, 9.773, 23.497], [0.796, 0.648, 20.814], [7.356, 2.011, 19.06], [2.581, 8.335, 25.027], [7.836, 7.189, 24.606], [7.836, 0.684, 23.016], [4.336, 0.683, 23.014], [2.587, 4.522, 23.504], [6.087, 8.337, 25.034], [9.587, 5.895, 24.975], [9.022, 8.219, 17.494], [6.068, 2.137, 21.216], [2.353, 7.314, 21.176], [6.108, 8.906, 19.296], [2.719, 8.643, 19.659], [7.826, 0.903, 20.765], [9.719, 7.308, 21.172], [7.84, 3.41, 23.21], [4.336, 5.935, 23.019], [0.84, 5.926, 23.022], [7.897, 9.986, 19.307], [0.838, 3.4, 23.212], [4.336, 7.186, 24.606], [6.084, 0.646, 24.971], [2.585, 9.77, 23.496], [4.241, 5.624, 13.622], [0.836, 8.65, 23.203], [2.589, 5.893, 24.976], [6.088, 4.526, 23.5], [4.125, 10.14, 19.265], [4.354, 0.895, 20.913], [0.966, 4.561, 19.204], [6.086, 9.774, 23.502], [9.59, 4.524, 23.503], [8.067, 5.903, 20.959], [7.529, 7.587, 20.067], [7.332, 9.294, 15.917], [2.707, 3.344, 19.642], [6.077, 10.054, 21.198], [2.584, 3.082, 25.032], [9.685, 1.854, 20.149], [4.337, 3.408, 23.215], [9.719, 4.758, 21.454], [2.462, 4.726, 21.344], [4.096, 6.058, 20.923], [10.586, 6.733, 18.961], [9.585, 0.643, 24.97], [4.337, 8.657, 23.217], [0.836, 0.676, 23.018], [2.69, 8.262, 17.517], [9.525, 10.076, 21.339], [7.835, 5.936, 23.022], [2.381, 3.097, 17.506], [9.384, 8.585, 19.601], [9.587, 3.085, 25.029], [6.085, 5.895, 24.974], [5.419, 2.403, 16.546], [7.837, 1.94, 24.599], [0.776, 5.999, 20.953], [7.836, 8.657, 23.215], [2.585, 0.641, 24.968], [4.336, 1.936, 24.6], [8.993, 2.987, 18.369], [2.638, 10.008, 21.33], [1.493, 5.977, 17.026], [6.122, 5.101, 21.296], [6.298, 4.358, 15.283], [6.458, 3.551, 16.544], [4.712, 7.773, 20.162], [5.127, 0.241, 15.326], [6.613, 7.656, 17.728], [7.753, 7.882, 16.721], [3.95, 6.182, 16.572], [4.315, 4.511, 19.685], [7.723, 6.806, 15.694], [2.912, 6.43, 18.968], [7.879, 2.973, 16.673], [5.146, 8.237, 15.318], [5.608, 6.246, 14.837], [5.469, 9.771, 17.407], [5.758, 9.488, 15.856], [1.493, 1.834, 17.518], [4.302, 0.986, 17.274], [10.525, 2.022, 17.23], [8.042, 4.431, 19.561], [4.431, 2.116, 19.134], [2.287, 0.763, 16.756], [1.606, 1.475, 19.047], [0.794, 9.452, 19.567], [0.416, 5.518, 18.064], [2.899, 6.743, 17.441], [6.12, 4.351, 17.797]]}, "run_times": ["melt and quench of 2 cells with the learned potential PET-MAD, 64 runs (171 atoms): 2,041 to 5,690 s each on 4 vCPUs (AMD EPYC, Intel Xeon).", "r²SCAN relaxation, 128 runs (171 atoms): 149 to 889 s each on 16 vCPUs (AMD EPYC, Intel Xeon).", "HSE06 single point, 4 runs (171 atoms): 454 to 640 s each on 16 vCPUs (AMD EPYC, Intel Xeon)."]}